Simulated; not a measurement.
{"formula": "Cs2TlYbF6", "space_group": "Fm-3m", "property": "band gap", "method": {"name": "HSE06, without phonons or spin–orbit coupling", "program": "dft", "known_error": "We have no test on such magnets, and in our tests on 44 magnetic insulators of 3d metals HSE06 missed the measured gap by 0.7 eV on average."}, "notes": ["The least direct gap is taken within one spin.", "Spin–orbit coupling, which is left out, splits a partly filled f shell, and may change this gap markedly.", "The remaining notes are on the crystal's structure and ground state.", "r²SCAN binds trivalent Yb too weakly, by about 0.6 eV for each Yb atom beyond its usual error, and divalent YbCl₂ by 0.4, in our tests against measurement. It also puts Yb's filled 4f levels too high, which narrows the gap of a compound of divalent Yb or closes it.", "r²SCAN can choose the wrong magnetic order, or give one to a crystal that really has none."], "caution": "The crystal's structure or ground state is in some doubt; see the notes after the results.", "structure": {"cell": {"a": 9.581}, "sites": [["Cs", "8c", 0.25, 0.25, 0.25], ["Tl", "4a", 0, 0, 0], ["Yb", "4b", 0.5, 0.5, 0.5], ["F", "24e", 0.2772, 0, 0]], "relaxed_in": "r²SCAN", "starting_structure": "a guess, made by putting other elements into another crystal's structure, and relaxing or resizing it with learned potentials"}, "values": {"band_gap_eV": 4.61, "gap_type": "indirect", "valence_top_at": "L", "conduction_bottom_at": "X", "least_direct_gap_eV": 4.65, "least_direct_gap_at": "L", "band_gap_with_spin_orbit_eV": null}, "ground_state": {"method": "r²SCAN", "program": "dft", "energy_above_hull_meV_per_atom": 9, "band_gap_eV": 0.98, "band_gap_with_spin_orbit_eV": 0.81, "magnetic_order": "ferromagnetic", "kind_of_order_is_decided_in_this_method": false}, "notes_on_the_results": {"notes": ["Both edges belong to the minority spin.", "HSE06 with spin–orbit coupling isn't set up here for magnets. The change that the coupling makes in r²SCAN would leave a gap of 4.44 eV, but what it does to this partly filled shell there needn't hold in HSE06.", "The remaining notes are on the crystal's structure and ground state.", "The magnetic order is undecided, since the lowest states are too close to rank with confidence.", "A distortion to a lower symmetry strains the crystal by up to 0.4% and shifts atoms by up to 0.04 Å, which is averaged out in the structure that is given."]}, "run_times": {"this_property": ["HSE06 single point with band energies (10 atoms, 3×3×3 k-mesh, bands at 3 k-points, spin-polarised): 92 s on 16 vCPUs (Intel Xeon)."]}}